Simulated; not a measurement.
{"fragment": "NH2", "formula": "H2N", "face": "PtSi(011)", "about": "Part of a network of reactions for the thermal atomic layer deposition of PtSi on itself. The slab was cut from the crystal at rev-vdW-DF2's lattice (a = 5.657, b = 3.626, c = 5.967 Å), and is 8.2 Å thick, with its lowest 50% of atoms held and Si outermost. In rev-vdW-DF2 it had the lowest surface energy of 37 endings of 9 low-index faces that aren't polar, each in its smallest cell, at chemical potentials midway between those of the film's equilibria with its two neighbouring solids. In rev-vdW-DF2's tests of this slab with Cl, CO and an adatom, a finer k-mesh than the energies' moved an energy of adsorption by up to 0.02 eV (1.4%), and more held layers by 0.11 eV (9.7%), where the percentages are of those energies' mean size.", "method": "Plane-wave PAW DFT. rev-vdW-DF2 made the structures and vibrations, from starts that learned potentials proposed, and r²SCAN+rVV10, optB88-vdW and RPBE are single points on those structures. optB88-vdW is close kin to rev-vdW-DF2, so their agreement shows little, and RPBE has no dispersion, so it binds large fragments too weakly. A star marks what is adsorbed. Each fragment is alone in its cell on a clean face, where a film that grows is crowded and rough. Energies are electronic, with no zero-point energy unless they say so. The slab is Pt48Si48, with its lowest 48 atoms held, in a cell of 1.58 nm² by 22.5 Å, with a dipole correction. Its k-mesh is 2×2 shifted for structures and 2×2 shifted for energies, which are extrapolated from a Gaussian smearing of 0.2 eV. Each energy had a search for lower electronic states. rev-vdW-DF2's also tested for a magnet, and the other methods have spin only where it found one. Free molecules and solids were relaxed in rev-vdW-DF2 too, in cells and meshes of their own, and each method has one cutoff for them and the slab. Atoms count as bonded within 1.22 times the sum of their covalent radii plus 0.1 Å, and hollows of different stacking aren't told apart. Wavenumbers are with the slab held still, so by the reduced mass the stretch of a bond to one of its atoms is too low, by up to about half where that atom is much the lighter.", "search": "The learned potential PET-MAD relaxed 32 starts, which were made by docking it at random sites. It then tried 16 changes to the lowest. Another learned potential relaxed 96 more starts. DFT relaxed 2 of the proposed structures.", "known_errors": ["Against 9 binding energies of H, O and small molecules on Ru, Rh and Ir, derived from measurements, the mean absolute error was 0.33 eV (29% of the mean size) in rev-vdW-DF2, 0.49 (43%) in r²SCAN+rVV10, 0.33 (29%) in optB88-vdW and 0.29 (25%) in RPBE. In rev-vdW-DF2, all of them were too strong. RPBE's error is mostly that of NH₃ and two alkanes, which it binds too weakly or not at all. In rev-vdW-DF2, 7 differences between them of over 0.2 eV (0.61 on average) were 25% off, and 100% had the right sign. So rev-vdW-DF2 missed our pass mark (0.2 eV and 25%, with differences under 50% off and 85% right in sign). Trends between faces are barely tested. No measured case had a halogen, a precursor or a large ligand, or was on Mo or a compound.", "A random 75 early fragments were searched again, about three times as hard and from another seed. In rev-vdW-DF2 that found a state over 0.1 eV lower (3% of a mean formation energy) in 6 of them, by at most 0.8 eV. The larger ones among them had had about 50 to 65 starts on PET-MAD, where later ones have 112."], "formation_energy_eV": {"reaction": "NH3(g) → NH2* + 0.5 H2(g)", "rev-vdW-DF2": -1.15, "r²SCAN+rVV10": -1.35, "optB88-vdW": -1.18, "RPBE": -0.84, "range": "0.51 eV, 45% of their mean size (0.20 eV without RPBE)", "signs": "agree"}, "in_rev-vdW-DF2": {"bonded": "N to 1 Si", "bonds_to_the_slab_Å": {"N1–Si(s)": [1.71]}, "own_bonds_Å": {"N1–H2": 1.02, "N1–H3": 1.02}, "bader_charge_e": -0.71, "bader_charges_e": {"N1": -1.5, "H2": 0.4, "H3": 0.39}, "work_function_eV": {"clean": 5.07, "with_it": 4.78}, "largest_move_of_a_slab_atom_Å": 0.07, "structure_Å": "N1 0.00 0.00 1.64; H2 0.81 0.40 2.11; H3 -0.45 -0.74 2.17; Si(s) -0.26 0.19 -0.04"}, "run_times": ["a search for a fragment's poses with the learned potential PET-MAD (99 atoms): 159 s on 16 vCPUs (AMD EPYC).", "relaxations with a learned potential, and not DFT (99 atoms): 12 s on one shared H100.", "rev-vdW-DF2 relaxation of a slab, 3 runs (96 to 99 atoms): 43 to 218 s each on 16 vCPUs (AMD EPYC, Intel Xeon).", "rev-vdW-DF2 single point on a slab, with a search for lower electronic states, 3 runs (96 to 99 atoms): 43 to 395 s each on 16 vCPUs (AMD EPYC).", "r²SCAN+rVV10 single point on a slab, with a search for lower electronic states, 2 runs (96 to 99 atoms): 204 to 573 s each on 16 vCPUs (AMD EPYC, Intel Xeon).", "optB88-vdW single point on a slab, with a search for lower electronic states, 2 runs (96 to 99 atoms): 54 to 122 s each on 16 vCPUs (AMD EPYC, Intel Xeon).", "RPBE single point on a slab, with a search for lower electronic states, 2 runs (96 to 99 atoms): 36 to 87 s each on 16 vCPUs (AMD EPYC, Intel Xeon).", "rev-vdW-DF2 force constants of an adsorbate by finite differences in the DFT code (99 atoms): 326 s on 16 vCPUs (AMD EPYC)."]}